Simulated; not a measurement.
{"series": "Ions by the loss of C2H4 from M(C2H4)(CO)5, in the gas", "what_changes": "the central atom, M", "about": "These values are gathered from the members' own records, and the series may have further members that aren't given here. A pair of members is compared in the methods that have both. The methods disagree on it if two put it in opposite orders, each by more than any stated margin, and it's otherwise too close to tell if one is within that margin. Signs are counted likewise. A percentage is null where the mean size is within the margin. Agreement between methods doesn't show that they're right.", "quantities": [{"quantity": "the threshold at 0 K of dissociative ionisation, in eV", "methods_and_checks": ["A threshold is the least energy that an electron has to bring for the parts at rest, with no barrier or resonance calculated, and a negative one means that the step gives out energy. Single points in PySCF, in a triple-zeta basis with diffuse functions (quadruple zeta for CCSD(T)), on ωB97X-D3(BJ) structures, with a shared spin–orbit shift and, unless the value is vertical, zero-point energy. A member may never have been made. Each ion has the lowest form that any start reached. Other isomers weren't searched for, and may lie lower. The check that follows covers only the members that are marked as within it. On 16 measured thresholds of dissociative ionisation (of halomethanes, three hydrides and three carbonyls), ωB97M-V is off by a mean of 0.25 eV (2.1%), which passes the limit of 3% that was set beforehand, as do its trends."], "members": [{"member": "e⁻ + Cr(C2H4)(CO)5 → Cr(CO)5⁺ + C2H4 + 2 e⁻", "note": "The methods disagree on the spin of Cr(CO)5⁺: the quartet is lower in ωB97M-V, by up to 0.03 eV. The relaxed Cr(CO)5⁺ is taken as the doublet in every method. ωB97M-V lies 0.59 eV outside the other functionals' range for this value, so the main value is unsure. In smaller compounds of transition metals where it did so, CCSD(T) usually lay towards the others. Its own record has more doubts.", "ωB97M-V": 8.56, "PBE0-D3(BJ)": 9.15, "r²SCAN-D4": 9.61, "B2GP-PLYP-D3(BJ)": 10.23}, {"member": "e⁻ + Mo(C2H4)(CO)5 → Mo(CO)5⁺ + C2H4 + 2 e⁻", "note": "ωB97M-V lies 0.45 eV outside the other functionals' range for this value, so the main value is unsure. In smaller compounds of transition metals where it did so, CCSD(T) usually lay towards the others.", "ωB97M-V": 9.04, "PBE0-D3(BJ)": 9.49, "r²SCAN-D4": 9.68, "B2GP-PLYP-D3(BJ)": 9.66}, {"member": "e⁻ + W(C2H4)(CO)5 → W(CO)5⁺ + C2H4 + 2 e⁻", "note": "ωB97M-V lies 0.43 eV outside the other functionals' range for this value, so the main value is unsure. In smaller compounds of transition metals where it did so, CCSD(T) usually lay towards the others.", "ωB97M-V": 9.38, "PBE0-D3(BJ)": 9.81, "r²SCAN-D4": 9.96, "B2GP-PLYP-D3(BJ)": 9.89}], "agreement": {"margin": 0.05, "all methods": {"on_each_member's_sign": {"agree": 3, "disagree": 0}, "on_each_pair's_order": {"agree": 1, "disagree": 2}}, "PBE0-D3(BJ) against ωB97M-V": {"on_each_member's_sign": {"agree": 3, "disagree": 0}, "on_each_pair's_order": {"agree": 3, "disagree": 0}, "mean_difference": 0.49, "mean_absolute_difference_as_percent_of_the_mean_size": 5.4, "mean_absolute_difference_in_changes_between_members_as_percent_of_their_mean_size": 19.5}, "r²SCAN-D4 against ωB97M-V": {"on_each_member's_sign": {"agree": 3, "disagree": 0}, "on_each_pair's_order": {"agree": 3, "disagree": 0}, "mean_difference": 0.757, "mean_absolute_difference_as_percent_of_the_mean_size": 8.4, "mean_absolute_difference_in_changes_between_members_as_percent_of_their_mean_size": 57.3}, "B2GP-PLYP-D3(BJ) against ωB97M-V": {"on_each_member's_sign": {"agree": 3, "disagree": 0}, "on_each_pair's_order": {"agree": 1, "disagree": 2}, "mean_difference": 0.933, "mean_absolute_difference_as_percent_of_the_mean_size": 10.4, "mean_absolute_difference_in_changes_between_members_as_percent_of_their_mean_size": 141.5}}}, {"quantity": "the threshold at 0 K of dissociative attachment, with the electron on what remains, in eV", "methods_and_checks": ["A threshold is the least energy that an electron has to bring for the parts at rest, with no barrier or resonance calculated, and a negative one means that the step gives out energy. Single points in PySCF, in a triple-zeta basis with diffuse functions (quadruple zeta for CCSD(T)), on ωB97X-D3(BJ) structures, with a shared spin–orbit shift and, unless the value is vertical, zero-point energy. A member may never have been made. Each ion has the lowest form that any start reached. Other isomers weren't searched for, and may lie lower. Thresholds of attachment aren't checked against measurements."], "members": [{"member": "e⁻ + Cr(C2H4)(CO)5 → Cr(CO)5⁻ + C2H4", "note": "In the reference determinant of B2GP-PLYP-D3(BJ), Cr(CO)5⁻ is a mixture of spins (⟨S²⟩ is 1.06, against 0.75 for a pure doublet), which makes B2GP-PLYP-D3(BJ) less sure.", "ωB97M-V": -0.78, "PBE0-D3(BJ)": -1.04, "r²SCAN-D4": -1.18, "B2GP-PLYP-D3(BJ)": -0.43}, {"member": "e⁻ + Mo(C2H4)(CO)5 → Mo(CO)5⁻ + C2H4", "ωB97M-V": -0.59, "PBE0-D3(BJ)": -0.81, "r²SCAN-D4": -0.95, "B2GP-PLYP-D3(BJ)": -0.71}, {"member": "e⁻ + W(C2H4)(CO)5 → W(CO)5⁻ + C2H4", "ωB97M-V": -0.59, "PBE0-D3(BJ)": -0.79, "r²SCAN-D4": -0.95, "B2GP-PLYP-D3(BJ)": -0.66}], "agreement": {"margin": 0.05, "all methods": {"on_each_member's_sign": {"agree": 3, "disagree": 0}, "on_each_pair's_order": {"agree": 0, "disagree": 2, "too_close_to_tell": 1}}, "PBE0-D3(BJ) against ωB97M-V": {"on_each_member's_sign": {"agree": 3, "disagree": 0}, "on_each_pair's_order": {"agree": 2, "disagree": 0, "too_close_to_tell": 1}, "mean_difference": -0.227, "mean_absolute_difference_as_percent_of_the_mean_size": 34.7, "mean_absolute_difference_in_changes_between_members_as_percent_of_their_mean_size": 31.6}, "r²SCAN-D4 against ωB97M-V": {"on_each_member's_sign": {"agree": 3, "disagree": 0}, "on_each_pair's_order": {"agree": 2, "disagree": 0, "too_close_to_tell": 1}, "mean_difference": -0.373, "mean_absolute_difference_as_percent_of_the_mean_size": 57.1, "mean_absolute_difference_in_changes_between_members_as_percent_of_their_mean_size": 21.1}, "B2GP-PLYP-D3(BJ) against ωB97M-V": {"on_each_member's_sign": {"agree": 3, "disagree": 0}, "on_each_pair's_order": {"agree": 0, "disagree": 2, "too_close_to_tell": 1}, "mean_difference": 0.0533, "mean_absolute_difference_as_percent_of_the_mean_size": 27.6, "mean_absolute_difference_in_changes_between_members_as_percent_of_their_mean_size": 247.4}}}]}